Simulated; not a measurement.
{"formula": "TiTcFeSb", "space_group": "F-43m", "property": "Mössbauer parameters", "of": {"nucleus": "121Sb"}, "method": {"name": "r²SCAN", "program": "dft", "known_error": "In our tests its isomer shifts missed 16 measured ones by 0.5 mm/s on average, and its quadrupole couplings missed 83 measured ones of various elements, three of them Sb's, by 10% in the median."}, "notes": ["The parameters are for atoms at rest. Velocities are for the γ ray of 37.13 keV.", "The isomer shift is against InSb, from the density at the nucleus by a straight line that is fitted to the measured shifts of 16 sites. In our tests that line put InSb itself at +0.47 mm/s, and not at zero. How well it ranks similar crystals hasn't been tested.", "The values leave out spin–orbit coupling.", "The remaining notes are on the crystal's structure and ground state.", "r²SCAN puts the magnetic metals Cr, Fe and Co too low in energy beside many of their compounds, so one that has been made can seem unstable, most of all where that element is among its competing phases."], "caution": "The crystal's structure or ground state is in some doubt; see the notes after the results.", "values": {"sites": {"Sb": {"isomer_shift_mm_per_s": 4.22, "quadrupole_coupling_mm_per_s": 0}}}, "structure": {"cell": {"a": 6.152}, "sites": [["Ti", "4a", 0, 0, 0], ["Tc", "4c", 0.25, 0.25, 0.25], ["Fe", "4d", 0.75, 0.75, 0.75], ["Sb", "4b", 0.5, 0.5, 0.5]], "relaxed_in": "r²SCAN", "starting_structure": "a calculated one from the Open Quantum Materials Database"}, "ground_state": {"method": "r²SCAN", "program": "dft", "energy_above_hull_meV_per_atom": 109, "magnetic_order": "none"}, "notes_on_the_results": {"notes": ["By Löwdin's projections, Sb's valence shell holds 1.43 s and 3.53 p electrons. These counts move charge from anions to cations, so they compare only between sites with like neighbours, and to about 0.03 electron. In a few test crystals an s electron was worth about −19 mm/s of shift, and a p electron +1.", "The remaining notes are on the crystal's structure and ground state.", "In r²SCAN, a gap as narrow as this crystal's is often half the real one, or less."]}, "run_times": {"this_property": ["r²SCAN single point with electric field gradients (4 atoms, 9×9×9 k-mesh): 4 s on 4 vCPUs (AMD EPYC).", "r²SCAN single point (4 atoms, 9×9×9 k-mesh): 4 s on 4 vCPUs (AMD EPYC).", "Together these used 32 vCPU-seconds."]}}